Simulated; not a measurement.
{"property": "XPS core-level shifts at a defect", "host": "zinc-blende GaP", "formula": "GaP", "space_group": "F-43m", "defect": "Mg on a site of Ga next to N on a site of P", "symbol": "Mg_Ga–N_P(-1)", "charge": -1, "series": ["Core-level shifts of Mg in zinc-blende GaP", "Core-level shifts of N in zinc-blende GaP", "Core-level shifts of the host's atoms around a guest on a site of Ga next to N on a site of P in zinc-blende GaP"], "method": "Every value is calculated by DFT, and not measured, in the plane-wave PAW program VASP 6.6.1. The cell has 216 sites, on a lattice from r²SCAN in our DFT code, with one mean-value k-point, a cutoff of 410 eV, a finer grid for the density than usual and the PAW files Ga_GW, Mg_GW, N and P_GW. The Ga that gets a hole has Ga_d_GW instead, whose d shell is in the valence, both with the hole and without, but not in the relaxation or the table of atoms. The start is the lowest state of this charge in an earlier search of many sites, shapes and spins, in r²SCAN and HSE06. Its relaxation is in the meta-GGA r²SCAN, as a closed shell. That state's bonds, charges and core levels are used to choose at most three atoms, within 5.5 Å of the defect. On that structure, r²SCAN, the screened hybrid HSE06 and the GGA PBEsol give each one's binding energy as the difference of two total energies (ΔSCF), without and with a whole core hole. Its electron leaves the cell, the valence electrons relax, and the atoms and the other core electrons are held. The hole has no spin, and there is no spin–orbit coupling. Such an energy holds a constant of the PAW file, so only its shift is given, from a reference in the same supercell. Our own code aligns each cell with the perfect one by its far atoms' core levels, and takes out the potential of a charged defect's images, as Kumagai and Oba's point charges (Phys. Rev. B 89, 195205) in the crystal's calculated static permittivity. Bader charges are from critic2, with the smooth valence density summed in the whole density's basins, so they can differ from all-electron ones. The warm-ups start from neutral atoms' density, which in a charged cell draws a harmless warning from VASP's mixer (BRMIX).", "definitions": "A positive shift is to a higher binding energy. It's that between two peaks of one sample, with one Fermi level, in the limit of few defects. A defect that moves the Fermi level also moves all the peaks together, which isn't counted. A charged defect's own potential is counted, with no screening by free carriers or by a nearby defect of the other sign. The initial-state part is from the Kohn–Sham core level in the ground state, and the screening part is the rest, which is negative where the electrons screen the hole better than at the reference. The final state is the one that an SCF with a closed shell reached, and there are no satellites, widths or intensities. Few atoms lie beside a dilute defect, so a shift doesn't show that its peak could be seen. A small v is a vacancy.", "lab_check": "This method missed its lab check, whose mark was a mean miss of 25%. On 36 shifts of a host's atom with one or two known bonds changed, r²SCAN's mean miss was 0.63 eV, or 56% of the measured shifts' mean size (59% in HSE06 and 52% in PBEsol). Of the 34 that were measured at 0.3 eV or more, it gave 33 the right sign and 1 almost no shift, but it gave the smaller shift of Si–H in silicon the wrong sign. All are lines of O, C, Si, Ge or As, so no metal's line was checked, and none was measured at a lone defect in a bulk crystal. They are of the same bond at a surface, at an interface or in a film, where its strain, screening and charge differ. Our shift was too large in 13 of the 14 where our defect was charged (mostly O–H), and too small in 15 of the 22 where it was neutral. On 6 shifts between two forms of a guest, mostly in heavily doped or implanted samples, r²SCAN's mean miss was 2.55 eV (89%), with every sign right. Most of that miss is from two shifts in SiO₂ between forms of opposite charge, which it made about 2.5 times too large.", "known_error": "In our tests in r²SCAN, a cell about twice as large moved 35 shifts at 16 charged defects by a mean 0.02 eV (1.5% of their mean size) and at most 0.08, and 12 shifts at 6 neutral ones by a mean 0.04 eV (6%) and at most 0.15, at a deep defect in silicon. A cutoff of 600 eV with harder PAW files for the light elements moved 20 shifts by a mean 0.01 eV (0.7%). Like atoms' core levels in the perfect cells differ by up to 0.04 eV, and mostly by under 0.01, so a shift of under 0.1 eV means little. Searching 61 defects again, with three times the random moves, found a lower state at 7 of their 183 stable charges (4%).", "notes": ["With one k-point, atoms that should be alike beside a deep defect in silicon can differ in their places and shifts, and the most shifted of them is the one given. This host has shown the same error.", "In our test on one pair of gas molecules, the frozen core of this PAW file for Mg made the Mg 2p shift 13% larger than all-electron ΔSCF's in PySCF."], "lines": [{"line": "Mg 2p", "atom": "Mg1", "which": "the defect's own Mg", "neighbours_in_r²SCAN": "1 N at 2.11 Å and 3 P at 2.52 Å", "Bader_charge_in_r²SCAN_e": 1.58, "against": "the line of Mg_Ga(-1) in the same crystal", "shift_eV": {"r²SCAN": 0.56, "HSE06": 0.56, "PBEsol": 0.52}, "agreement_between_methods": "The three methods agree on the sign. They span 0.04 eV, or 7% of their mean size.", "parts_in_r²SCAN_eV": {"initial_state": 0.4, "screening": 0.16}, "alignment_and_images_included_in_r²SCAN_eV": -0.03, "reference_sites_in_r²SCAN": [{"neighbours": "4 P at 2.46 Å", "Bader_charge_e": 1.55}]}, {"line": "N 1s", "atom": "N2", "which": "the defect's own N", "neighbours_in_r²SCAN": "3 Ga at 2.00 Å and 1 Mg at 2.11 Å", "Bader_charge_in_r²SCAN_e": -1.53, "against": "the line of N_P(0) in the same crystal", "shift_eV": {"r²SCAN": -0.76, "HSE06": -0.8, "PBEsol": -0.74}, "agreement_between_methods": "The three methods agree on the sign. They span 0.06 eV, or 8% of their mean size.", "parts_in_r²SCAN_eV": {"initial_state": -0.95, "screening": 0.19}, "alignment_and_images_included_in_r²SCAN_eV": -0.21, "reference_sites_in_r²SCAN": [{"neighbours": "4 Ga at 2.05 to 2.06 Å", "Bader_charge_e": -1.36}]}, {"line": "Ga 2p", "atom": "Ga5", "which": "the Ga whose bonds the defect changes most, or one of several such, which is on or near a site of its own, 2.0 Å from the nearest part of the defect", "neighbours_in_r²SCAN": "1 N at 2.00 Å and 3 P at 2.38 to 2.42 Å", "Bader_charge_in_r²SCAN_e": 0.98, "against": "the line of Ga in the perfect crystal", "shift_eV": {"r²SCAN": -0.1, "HSE06": -0.08, "PBEsol": -0.11}, "agreement_between_methods": "The three methods don't settle the sign, as at least one is within 0.1 eV of zero. They span 0.03 eV.", "parts_in_r²SCAN_eV": {"initial_state": -0.25, "screening": 0.15}, "alignment_and_images_included_in_r²SCAN_eV": -0.25, "reference_sites_in_r²SCAN": [{"neighbours": "4 P at 2.36 Å", "Bader_charge_e": 0.8}]}], "structure_in_r²SCAN": {"shape": "One Mg lies 0.44 Å from a 4-fold site of Ga, with 1 N at 2.11 Å and 3 P at 2.52 Å. One N lies on a 4-fold site of P, with 3 Ga at 2.00 Å and 1 Mg at 2.11 Å. Those two atoms are 2.11 Å apart.", "largest_force_eV_per_Å": 0.03, "triplet_above_the_closed_shell_at_this_structure_and_k_point_eV": 2.12, "references": {"Mg_Ga(-1)": "One Mg lies on a 4-fold site of Ga, with 4 P at 2.46 Å.", "N_P(0)": "One N lies on a 4-fold site of P, with 4 Ga at 2.05 to 2.06 Å."}, "primitive_cell_Å": ["2.7260 -2.7260 0.0000", "-2.7260 0.0000 -2.7260", "2.7260 2.7260 0.0000"], "supercell_matrix": [[-3, -6, -3], [-3, 0, 3], [-3, 0, -3]], "nearest_image_Å": 16.4}, "run_times": ["r²SCAN relaxation in VASP, with core levels and a triplet's single point, 3 runs (216 atoms): 1,134 to 2,397 s each on 16 vCPUs (AMD EPYC).", "r²SCAN relaxation of the perfect cell in VASP, with core levels (216 atoms): 505 s on 16 vCPUs (AMD EPYC).", "r²SCAN single point in VASP, and its Bader charges in critic2, 4 runs (216 atoms): 801 to 1,510 s each on 16 vCPUs (AMD EPYC, Intel Xeon).", "r²SCAN single points without a core hole and with each, in VASP, from a semilocal warm-up, 6 runs (216 atoms): 912 to 3,145 s each on 16 vCPUs (AMD EPYC, Intel Xeon).", "HSE06 single point without a core hole, in VASP, from a semilocal warm-up, 6 runs (216 atoms): 1,713 to 4,206 s each on 16 vCPUs (AMD EPYC).", "HSE06 single point with a core hole, in VASP, from a semilocal warm-up, 7 runs (216 atoms): 1,188 to 2,741 s each on 16 vCPUs (AMD EPYC, Intel Xeon).", "PBEsol single points without a core hole and with each, in VASP, from a semilocal warm-up, 6 runs (216 atoms): 366 to 839 s each on 16 vCPUs (AMD EPYC, Intel Xeon).", "PBEsol single point without a core hole, in VASP, from a semilocal warm-up (216 atoms): 176 s on 16 vCPUs (Intel Xeon)."]}